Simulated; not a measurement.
{"formula": "YRuAl5", "space_group": "P4/mmm", "property": "relaxed structure and formation energy", "method": {"name": "r²SCAN", "program": "dft", "known_error": "On alloys and other crystals with few anions or none in our tests, it missed measured formation enthalpies by 0.05 eV per atom and volumes by 1.5% on average. Its competing phases and elements may have used any of our builds. Put on one zero, their energies agreed within 0.13 meV per atom in nine of ten, but about one magnetic run in fifty ended in another state."}, "notes": ["A learned potential took the relaxation's first steps, and DFT finished it. No distortion of lower symmetry was looked for, except any that an order of spins or orbitals brings, so the crystal may be unstable against one.", "The hull is built from a list of measured and predicted phases of these elements, in the same method. Most of those were relaxed by a learned potential and then loosely by DFT, which in a few left the potential's cell as it was.", "In our tests the cohesive energies of 22 transition metals missed by 0.4 eV per atom on average, and a compound carries its elements' errors in proportion.", "The states at the Fermi level are averaged over about 0.1 eV.", "A label such as Al1 counts that element's sites, in the structure's order.", "The formation energy is relative to hcp Y (ferromagnetic in r²SCAN, unlike the real metal; the moments lower that metal by about 40 meV per Y atom), hcp Ru and fcc Al.", "Our list of phases has no other structure of this formula, so none was compared."], "values": {"formation_energy_eV_per_atom": -0.56, "energy_above_hull_meV_per_atom": 52, "cohesive_energy_eV_per_atom": 4.61, "band_gap_eV": 0.0, "states_at_fermi_level_per_eV_per_atom": 0.32, "unenhanced_sommerfeld_coefficient_mJ_per_K2_per_mol_of_atoms": 0.75, "density_g_per_cm3": 4.26, "volume_Å3_per_atom": 18.07, "magnetic_order": "none", "dimensions_of_bonding": 3, "is_polar": false, "nearest_neighbours_Å": {"Ru–Al": 2.52, "Y–Al": 3.02}, "neighbours": {"Y": "12 Al at 3.02 Å", "Ru": "8 Al at 2.52 Å [cube]", "Al1": "4 Y at 3.02 Å and 8 Al at 3.02 Å [cuboctahedron]", "Al2": "2 Ru at 2.52 Å, 7 Al (1 at 2.66 and 6 at 3.02 Å) and 2 Y at 3.02 Å"}, "shortest_distances_of_other_pairs_Å": {"Y–Ru": 3.47}, "lowest_mixture_of_other_formulas": [{"formula": "YRu2Al10", "space_group": "Cmcm", "share_of_atoms": 0.464, "formation_energy_eV_per_atom": -0.561, "structure_is_from": "the Materials Project"}, {"formula": "YAl2", "space_group": "Fd-3m", "share_of_atoms": 0.321, "formation_energy_eV_per_atom": -0.581, "structure_is_from": "the Materials Project"}, {"formula": "RuAl2", "space_group": "Fddd", "share_of_atoms": 0.214, "formation_energy_eV_per_atom": -0.769, "structure_is_from": "the Materials Project"}], "energy_above_that_mixture_meV_per_atom": 52}, "structure": {"cell": {"a": 4.272, "c": 6.932}, "sites": [["Y", "1a", 0, 0, 0], ["Ru", "1b", 0, 0, 0.5], ["Al", "1c", 0.5, 0.5, 0], ["Al", "4i", 0, 0.5, 0.3084]], "relaxed_in": "r²SCAN", "before_relaxation": {"source": "a calculated one from the Open Quantum Materials Database", "space_group": "P4/mmm", "cell": {"a": 4.293, "c": 6.959}, "sites": [["Y", "1a", 0, 0, 0], ["Ru", "1b", 0, 0, 0.5], ["Al", "1c", 0.5, 0.5, 0], ["Al", "4i", 0, 0.5, 0.3076]]}}, "notes_on_the_results": {"notes": ["No lower state came from starting with parallel or opposed spins."]}, "run_times": {"relaxation_and_ground_state": ["The learned potential PET-MAD, first guess at the structure, which DFT may not use (7 atoms): 9 s on 4 vCPUs (Intel Xeon).", "r²SCAN single point, 9 runs: from 6 s (7 atoms, 256 k-points, light settings) to 19 s (14 atoms, 128 k-points, spin-polarised, light settings) on 4 vCPUs (AMD EPYC), summing to 1.7 min.", "r²SCAN relaxation (7 atoms, 294 k-points, 4 steps): 9 s on 4 vCPUs (AMD EPYC).", "r²SCAN relaxation (7 atoms, 640 k-points, 4 steps): 8 s on 16 vCPUs (AMD EPYC).", "r²SCAN single point with band energies (7 atoms, 384 k-points, bands at 179 k-points): 10 s on 4 vCPUs (AMD EPYC).", "Together these used 11 vCPU-minutes."]}}